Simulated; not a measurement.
{"molecule": "ZrCl(OMe)", "what": "How chloro(methoxo)zirconium ionises, takes up an electron and breaks into ions, in the gas", "formula": "CH3ClOZr", "ligands": {"OMe": "methoxo"}, "about": "Each species is calculated as one molecule in vacuum, in its lowest form found. Molecules are chosen to fill series, and some have never been made.", "series": ["The ions of MCl(OMe), in the gas", "The ions of Zr(OMe)X, in the gas", "The ions of ZrClX, in the gas", "The ions of ZrClₙ(OMe), in the gas", "The ions of ZrCl₂₋ₙ(OMe)ₙ, in the gas", "The ions of ZrCl(OMe)ₙ, in the gas", "Ions by the loss of Cl from MCl(OMe), in the gas", "Ions by the loss of X from Zr(OMe)X, in the gas", "Ions by the loss of Cl from ZrClX, in the gas", "Ions by the loss of Cl from ZrClₙ(OMe), in the gas", "Ions by the loss of Cl from ZrCl(OMe)ₙ, in the gas", "Ions by the loss of OMe from MCl(OMe), in the gas", "Ions by the loss of OMe from Zr(OMe)X, in the gas", "Ions by the loss of X from ZrClX, in the gas", "Ions by the loss of OMe from ZrClₙ(OMe), in the gas", "Ions by the loss of OMe from ZrCl(OMe)ₙ, in the gas"], "method": {"program": "PySCF 2.15.1, with density fitting. Our own code converges most of its orbitals, by direct minimisation, moves the atoms, and does some of its sums in a faster order.", "structures": "Relaxed in ωB97X-D3(BJ) and def2-TZVP (def2-SVP on C and H past 12 atoms), with core potentials beyond Kr, and with diffuse s and p functions for an anion. Differences of its forces gave the harmonic vibrations. Hirshfeld's charges and spins rest on spherical, spin-restricted Hartree–Fock atoms in their ground configurations, with fractional fillings.", "search": "A neutral's shapes, conformers and spins were searched with the learned potential OrbMol-v2, and then with DFT. Each ion was relaxed in its likely spins, first in def2-SVP, from the neutral's structure, from forms that the potential proposed and, with up to 8 atoms, from stretched and bent ones. It's the lowest form that any start reached, even if its bonds changed. Other isomers weren't searched for, and may lie lower.", "energies": "Differences of single points on those structures, with all electrons and scalar relativity (X2C), in x2c-TZVPPall with diffuse s, p and d functions (on H, x2c-TZVPall with a diffuse s). Each electronic state is the lowest found in ωB97X-D3(BJ), and the other methods start from it. Open shells are unrestricted, and so is a singlet where that was found to lower it. The main method is ωB97M-V, whose VV10 term is added after convergence, and B2GP-PLYP is a double hybrid. Each species has the spin that is lowest in ωB97M-V, unless all three other functionals put another lower. PBE0, and r²SCAN more so, tend to spread a hole or an extra electron too widely, which makes such ions too stable. An anion counts only if it holds its electron, in ωB97M-V and at its own structure, since the energy of one that doesn't depends on the basis.", "CCSD(T)": "On BHandHLYP's determinant of the same state, in x2c-QZVPPall with diffuse s to f functions (on H, x2c-TZVPPall with diffuse s and p). The empty orbitals are cut to the natural ones with fillings over about 10⁻⁴, and MP2 adds the rest. The valence is correlated, with the outer core of groups 1 to 12 and the filled d shell of groups 13 and 14. It isn't extrapolated to a complete basis.", "shared_terms": "Every method's value includes the same spin–orbit shift, from two-component X2C with Boettger's screening, in a split-valence basis, with 30% exact and 70% non-collinear Slater exchange, whose spin part is scaled where a transition metal's spin would otherwise change. In tests that scaling itself lowered a state by up to 0.14 eV (2% of an ionisation energy), and which states had it isn't recorded. The shift can also miss much of a degenerate level's lowering, which matters most in small radicals of heavy metals. Adiabatic values and thresholds are for 0 K, with the same unscaled zero-point energies. Vertical ones have none. An affinity is positive where the anion lies below the neutral.", "neutrals_whose_search_was_refined_in_PBE0-D3(BJ)_in_dft": ["ZrCl", "OCH3"]}, "checks_against_measurements": ["On 24 measured vertical ionisation energies of transition metals' compounds (d⁰ and d¹⁰ halides and oxides, metallocenes and two carbonyls), ωB97M-V is off by a mean of 0.22 eV (2.3%), which passes the limit of 5% that was set beforehand, as do its trends. It had no case like this one, so this counts as unchecked.", "On 23 measured adiabatic ionisation energies of transition metals' compounds (small oxides, carbonyls, Cp compounds and three monofluorides), ωB97M-V is off by a mean of 0.22 eV (2.9%), which passes the limit of 5% that was set beforehand, as do its trends. It had no case like this one, so this counts as unchecked.", "On 36 measured adiabatic electron affinities of transition metals' compounds (mostly oxides and carbonyls, with only two halides), ωB97M-V is off by a mean of 0.20 eV (9.8%), which passes the limit of 12% that was set beforehand, as do its trends. It had no case like this one, so this counts as unchecked.", "On 14 measured vertical detachment energies (two thirds of them of metal halides' closed-shell anions), ωB97M-V is off by a mean of 0.13 eV (2.7%), but that is too few to judge. It gave no value for 1 more. Its mean signed error is -2.0%, and its largest is 0.22 eV. Its differences between related molecules are 17% off, and 5 of the 5 that are clearly not zero have the right sign. The other methods' mean errors are PBE0-D3(BJ) 11.1% on 14, r²SCAN-D4 15.0% on 14, B2GP-PLYP-D3(BJ) 5.4% on 14, CCSD(T) 1.2% on 14.", "On 16 measured thresholds of dissociative ionisation (of halomethanes, three hydrides and three carbonyls), ωB97M-V is off by a mean of 0.25 eV (2.1%), which passes the limit of 3% that was set beforehand, as do its trends. It had no case like this one, so this counts as unchecked.", "Vertical affinities and the other thresholds have no check of their own."], "check_of_the_search": "120 of these molecules, of up to 25 atoms, were drawn at random and calculated again from other starts, with twice the search. Of 63 main-group ones, 59 kept their ionisation energies and adiabatic affinity within 0.05 eV (about 0.5% of an ionisation energy), and in 1 a value changed by over 0.2 eV or only one search found the ion. Of 57 with a transition metal, 54 kept their ionisation energies and adiabatic affinity within 0.05 eV (about 0.5% of an ionisation energy), and in none a value changed by over 0.2 eV or only one search found the ion.", "check_in_a_second_code": "Psi4 1.11 repeated ωB97M-V's single points for 56 small molecules drawn at random, from its own first guess and with no search for the electronic state. Of 99 adiabatic ionisation energies and affinities, 88 agree within 0.02 eV (about 0.2% of an ionisation energy, or 1% of an affinity), and 9 differ by over 0.1 eV. In 8 of those Psi4's total energies are the higher, as they would be if it stopped in a higher state. The median difference is 0.3 meV. ", "doubts": ["Some of these results are doubtful; see the notes after them."], "ionisation": {"vertical_ionisation_energy": {"eV": {"ωB97M-V": 6.68, "PBE0-D3(BJ)": 6.81, "r²SCAN-D4": 6.84, "B2GP-PLYP-D3(BJ)": 6.76, "CCSD(T)": 6.84}, "agreement": "They agree on its sign, and span 0.16 eV (2% of ωB97M-V's).", "of_which_eV": {"spin–orbit": 0.0}}, "adiabatic_ionisation_energy": {"eV": {"ωB97M-V": 6.4, "PBE0-D3(BJ)": 6.44, "r²SCAN-D4": 6.41, "B2GP-PLYP-D3(BJ)": 6.41, "CCSD(T)": 6.45}, "agreement": "They agree on its sign, and span 0.05 eV (1% of ωB97M-V's).", "of_which_eV": {"zero-point": 0.02, "spin–orbit": 0.01}}, "the_ion's_relaxation_from_the_neutral's_structure_in_ωB97M-V_eV": -0.3, "the_orbital_that_is_emptied_in_ωB97M-V": {"percent_on": {"Zr 4d": 88, "beyond the free atoms' filled and partly filled shells": 6}, "rms_radius_Å": 1.4, "without_that_electron_it_is_a": "doublet"}}, "attachment": {"vertical_electron_affinity": {"eV": {"ωB97M-V": 0.95, "PBE0-D3(BJ)": 0.76, "r²SCAN-D4": 0.74, "B2GP-PLYP-D3(BJ)": 0.86, "CCSD(T)": 1.02}, "agreement": "They agree on its sign, and span 0.28 eV (29% of ωB97M-V's).", "of_which_eV": {"spin–orbit": 0.0}}, "adiabatic_electron_affinity": {"eV": {"ωB97M-V": 1.12, "PBE0-D3(BJ)": 0.88, "r²SCAN-D4": 0.77, "B2GP-PLYP-D3(BJ)": 1.05, "CCSD(T)": 1.17}, "agreement": "They agree on its sign, and span 0.40 eV (36% of ωB97M-V's).", "of_which_eV": {"zero-point": 0.02, "spin–orbit": 0.02}}, "anion's_vertical_detachment_energy": {"eV": {"ωB97M-V": 1.16, "PBE0-D3(BJ)": 0.93, "r²SCAN-D4": 0.82, "B2GP-PLYP-D3(BJ)": 1.07, "CCSD(T)": 1.2}, "agreement": "They agree on its sign, and span 0.38 eV (33% of ωB97M-V's).", "of_which_eV": {"spin–orbit": 0.02}}, "the_ion's_relaxation_from_the_neutral's_structure_in_ωB97M-V_eV": -0.13, "the_extra_electron's_orbital_in_the_relaxed_anion_in_ωB97M-V": {"percent_on": {"Zr 5s": 67, "Zr 4d": 27, "beyond the free atoms' filled and partly filled shells": 5}, "rms_radius_Å": 2.4, "without_that_electron_it_is_a": "triplet"}}, "breaking": {"a_threshold_is": "The least energy that an electron has to bring, for two parts at rest in their lowest forms. An ion can appear later than that, since no barrier or rate of breaking is calculated, and attachment happens only at the molecule's resonances, which aren't calculated either. A negative threshold means that the step gives out energy. To break a bond into neutrals or an ion pair, an electron usually has to excite the molecule first, which can take several eV more than the energy given. Only the breaks that are listed were calculated, and another, such as one within a ligand or the loss of H2 or HX, may need less.", "breaks": [{"parts": [{"species": "Zr(OMe)", "name": "methoxozirconium", "spins": {"Zr(OMe)": "doublet", "Zr(OMe)⁺": "triplet", "Zr(OMe)⁻": "triplet"}, "in_ωB97M-V_eV": {"adiabatic ionisation energy": 6.01, "adiabatic electron affinity": 0.33}}, {"species": "Cl", "name": "chlorine atom", "spins": {"Cl": "doublet", "Cl⁺": "triplet", "Cl⁻": "singlet"}, "in_ωB97M-V_eV": {"adiabatic ionisation energy": 12.99, "adiabatic electron affinity": 3.59}}], "thresholds": [{"bond dissociation energy at 0 K": "ZrCl(OMe) → Zr(OMe) + Cl", "eV": {"ωB97M-V": 5.08, "PBE0-D3(BJ)": 5.32, "r²SCAN-D4": 5.38, "B2GP-PLYP-D3(BJ)": 5.19, "CCSD(T)": 4.99}, "agreement": "They agree on its sign, and span 0.39 eV (8% of ωB97M-V's).", "of_which_eV": {"zero-point": -0.03, "spin–orbit": -0.07}}, {"dissociative ionisation": "e⁻ + ZrCl(OMe) → Zr(OMe)⁺ + Cl + 2 e⁻", "eV": {"ωB97M-V": 11.09, "PBE0-D3(BJ)": 11.09, "r²SCAN-D4": 11.14, "B2GP-PLYP-D3(BJ)": 11.08, "CCSD(T)": 11.12}, "agreement": "They agree on its sign, and span 0.06 eV (1% of ωB97M-V's).", "of_which_eV": {"zero-point": -0.02, "spin–orbit": -0.04}, "dissociation_energy_of_ZrCl(OMe)⁺_into_these_in_ωB97M-V_eV": 4.69}, {"dissociative ionisation": "e⁻ + ZrCl(OMe) → Zr(OMe) + Cl⁺ + 2 e⁻", "eV": {"ωB97M-V": 18.07, "PBE0-D3(BJ)": 18.29, "r²SCAN-D4": 18.41, "B2GP-PLYP-D3(BJ)": 18.07, "CCSD(T)": 17.89}, "agreement": "They agree on its sign, and span 0.52 eV (3% of ωB97M-V's).", "of_which_eV": {"zero-point": -0.03, "spin–orbit": -0.04}, "dissociation_energy_of_ZrCl(OMe)⁺_into_these_in_ωB97M-V_eV": 11.66}, {"dissociative attachment": "e⁻ + ZrCl(OMe) → Zr(OMe)⁻ + Cl", "eV": {"ωB97M-V": 4.75, "PBE0-D3(BJ)": 4.79, "r²SCAN-D4": 4.87, "B2GP-PLYP-D3(BJ)": 4.96, "CCSD(T)": 4.66}, "agreement": "They agree on its sign, and span 0.30 eV (6% of ωB97M-V's).", "of_which_eV": {"zero-point": -0.07, "spin–orbit": -0.03}, "dissociation_energy_of_ZrCl(OMe)⁻_into_these_in_ωB97M-V_eV": 5.87}, {"dissociative attachment": "e⁻ + ZrCl(OMe) → Zr(OMe) + Cl⁻", "eV": {"ωB97M-V": 1.49, "PBE0-D3(BJ)": 1.8, "r²SCAN-D4": 1.81, "B2GP-PLYP-D3(BJ)": 1.68, "CCSD(T)": 1.46}, "agreement": "They agree on its sign, and span 0.35 eV (23% of ωB97M-V's).", "of_which_eV": {"zero-point": -0.03, "spin–orbit": -0.03}, "dissociation_energy_of_ZrCl(OMe)⁻_into_these_in_ωB97M-V_eV": 2.62}, {"ion pair": "e⁻ + ZrCl(OMe) → Zr(OMe)⁺ + Cl⁻ + e⁻", "eV": {"ωB97M-V": 7.51, "PBE0-D3(BJ)": 7.57, "r²SCAN-D4": 7.57, "B2GP-PLYP-D3(BJ)": 7.58, "CCSD(T)": 7.59}, "agreement": "They agree on its sign, and span 0.08 eV (1% of ωB97M-V's).", "of_which_eV": {"zero-point": -0.02, "spin–orbit": 0.0}}]}, {"parts": [{"species": "ZrCl", "name": "zirconium monochloride", "spins": {"ZrCl": "quartet", "ZrCl⁺": "triplet", "ZrCl⁻": "triplet"}, "in_ωB97M-V_eV": {"adiabatic ionisation energy": 6.52, "adiabatic electron affinity": 1.13}}, {"species": "OCH3", "name": "methoxy radical", "spins": {"OCH3": "doublet", "OCH3⁺": "singlet", "OCH3⁻": "singlet"}, "in_ωB97M-V_eV": {"adiabatic ionisation energy, to OCH3⁺ (rearranged)": 7.17, "adiabatic electron affinity": 1.46}, "notes": ["OCH3⁺ has 1 stretched or broken C–H bond (1.89 Å) and 1 new O–H contact at a bonding distance (0.98 Å).", "In the search's def2-SVP, the lowest form with the neutral's bonds is a triplet 3.5 eV higher, which may not be a minimum."]}], "thresholds": [{"bond dissociation energy at 0 K": "ZrCl(OMe) → ZrCl + OCH3", "eV": {"ωB97M-V": 5.17, "PBE0-D3(BJ)": 5.02, "r²SCAN-D4": 4.99, "B2GP-PLYP-D3(BJ)": 5.39, "CCSD(T)": 5.45}, "agreement": "They agree on its sign, and span 0.46 eV (9% of ωB97M-V's).", "of_which_eV": {"zero-point": -0.13, "spin–orbit": 0.0}}, {"dissociative ionisation": "e⁻ + ZrCl(OMe) → ZrCl⁺ + OCH3 + 2 e⁻", "eV": {"ωB97M-V": 11.7, "PBE0-D3(BJ)": 11.64, "r²SCAN-D4": 11.66, "B2GP-PLYP-D3(BJ)": 11.85, "CCSD(T)": 11.93}, "agreement": "They agree on its sign, and span 0.29 eV (2% of ωB97M-V's).", "of_which_eV": {"zero-point": -0.13, "spin–orbit": 0.0}, "dissociation_energy_of_ZrCl(OMe)⁺_into_these_in_ωB97M-V_eV": 5.29}, {"dissociative ionisation": "e⁻ + ZrCl(OMe) → ZrCl + OCH3⁺ (rearranged) + 2 e⁻", "eV": {"ωB97M-V": 12.35, "PBE0-D3(BJ)": 12.38, "r²SCAN-D4": 12.43, "B2GP-PLYP-D3(BJ)": 12.57, "CCSD(T)": 12.59}, "agreement": "They agree on its sign, and span 0.24 eV (2% of ωB97M-V's).", "of_which_eV": {"zero-point": -0.02, "spin–orbit": 0.0}, "dissociation_energy_of_ZrCl(OMe)⁺_into_these_in_ωB97M-V_eV": 5.95}, {"dissociative attachment": "e⁻ + ZrCl(OMe) → ZrCl⁻ + OCH3", "eV": {"ωB97M-V": 4.05, "PBE0-D3(BJ)": 4.07, "r²SCAN-D4": 4.09, "B2GP-PLYP-D3(BJ)": 4.32, "CCSD(T)": 4.15}, "agreement": "They agree on its sign, and span 0.27 eV (7% of ωB97M-V's).", "of_which_eV": {"zero-point": -0.14, "spin–orbit": 0.0}, "dissociation_energy_of_ZrCl(OMe)⁻_into_these_in_ωB97M-V_eV": 5.17}, {"dissociative attachment": "e⁻ + ZrCl(OMe) → ZrCl + OCH3⁻", "eV": {"ωB97M-V": 3.71, "PBE0-D3(BJ)": 3.64, "r²SCAN-D4": 3.6, "B2GP-PLYP-D3(BJ)": 3.89, "CCSD(T)": 3.91}, "agreement": "They agree on its sign, and span 0.31 eV (8% of ωB97M-V's).", "of_which_eV": {"zero-point": -0.16, "spin–orbit": 0.0}, "dissociation_energy_of_ZrCl(OMe)⁻_into_these_in_ωB97M-V_eV": 4.83}, {"ion pair": "e⁻ + ZrCl(OMe) → ZrCl⁺ + OCH3⁻ + e⁻", "eV": {"ωB97M-V": 10.23, "PBE0-D3(BJ)": 10.27, "r²SCAN-D4": 10.27, "B2GP-PLYP-D3(BJ)": 10.35, "CCSD(T)": 10.39}, "agreement": "They agree on its sign, and span 0.16 eV (2% of ωB97M-V's).", "of_which_eV": {"zero-point": -0.16, "spin–orbit": 0.0}}]}], "notes": ["In ωB97M-V the lowest dissociative ionisation here is e⁻ + ZrCl(OMe) → Zr(OMe)⁺ + Cl + 2 e⁻, at 11.09 eV. It's the lowest in the other methods too.", "In ωB97M-V the lowest dissociative attachment here is e⁻ + ZrCl(OMe) → Zr(OMe) + Cl⁻, at 1.49 eV. It's the lowest in the other methods too."]}, "structures": [{"species": "ZrCl(OMe)", "spin": "triplet", "⟨S²⟩_in_ωB97M-V": 2.0, "spins_relaxed": ["singlet", "triplet"], "electronic_energies_of_other_low_spins_over_this_one_eV": {"singlet": {"ωB97M-V": 0.02, "PBE0-D3(BJ)": 0.13, "r²SCAN-D4": 0.12, "B2GP-PLYP-D3(BJ)": 0.1, "note": "This is a mixture of spins (⟨S²⟩ is 0.75 in ωB97M-V), so the pure singlet's gap may differ much."}}, "starts_relaxed": {"by the learned potential": 66, "by DFT": 10}, "in_ωB97X-D3(BJ)": {"parts": [{"part": "Zr", "count": 1, "Hirshfeld_charge_e": 0.48, "Hirshfeld_spin": 1.93}, {"part": "Cl", "count": 1, "distances_Å": {"Zr–Cl": 2.385}, "Hirshfeld_charge_e": -0.28, "Hirshfeld_spin": 0.04}, {"part": "OMe", "count": 1, "distances_Å": {"Zr–O": 1.91}, "Hirshfeld_charge_e": -0.2, "Hirshfeld_spin": 0.03}], "angles_degrees": {"Cl–Zr–O": [144]}, "zero_point_energy_eV": 1.158, "harmonic_wavenumbers_cm⁻¹": "50 58 171 176 368 520 1186 1187 1208 1486 1502 1505 3040 3112 3116", "atoms_Å": "Zr 0.000 0.000 0.000; Cl 1.101 -0.020 2.115; C -1.625 -2.093 -1.950; O -0.966 -1.066 -1.257; H -0.956 -2.949 -2.087; H -2.508 -2.420 -1.394; H -1.941 -1.732 -2.933"}}, {"species": "ZrCl(OMe)⁺", "spin": "doublet", "⟨S²⟩_in_ωB97M-V": 0.75, "spins_relaxed": ["doublet", "quartet"], "starts_relaxed": {"by the learned potential": 48, "by DFT": 7}, "in_ωB97X-D3(BJ)": {"parts": [{"part": "Zr", "count": 1, "Hirshfeld_charge_e": 1.08, "Hirshfeld_spin": 0.98}, {"part": "Cl", "count": 1, "distances_Å": {"Zr–Cl": 2.273}, "Hirshfeld_charge_e": -0.09, "Hirshfeld_spin": 0.01}, {"part": "OMe", "count": 1, "distances_Å": {"Zr–O": 1.825}, "Hirshfeld_charge_e": 0.0, "Hirshfeld_spin": 0.01}], "angles_degrees": {"Cl–Zr–O": [110]}, "zero_point_energy_eV": 1.178, "harmonic_wavenumbers_cm⁻¹": "54 72 177 214 452 580 1156 1174 1176 1484 1492 1492 3091 3193 3194", "atoms_Å": "Zr 0.000 0.000 0.000; Cl 1.182 -1.062 1.625; C -1.407 -2.406 -1.649; O -0.868 -1.224 -1.038; H -0.959 -3.277 -1.172; H -2.486 -2.401 -1.504; H -1.163 -2.381 -2.710"}}, {"species": "ZrCl(OMe)⁻", "spin": "doublet", "⟨S²⟩_in_ωB97M-V": 0.76, "spins_relaxed": ["doublet", "quartet"], "starts_relaxed": {"by the learned potential": 48, "by DFT": 12}, "in_ωB97X-D3(BJ)": {"parts": [{"part": "Zr", "count": 1, "Hirshfeld_charge_e": -0.23, "Hirshfeld_spin": 1.0}, {"part": "Cl", "count": 1, "distances_Å": {"Zr–Cl": 2.455}, "Hirshfeld_charge_e": -0.41, "Hirshfeld_spin": 0.01}, {"part": "OMe", "count": 1, "distances_Å": {"Zr–O": 1.949}, "Hirshfeld_charge_e": -0.36, "Hirshfeld_spin": 0.0}], "angles_degrees": {"Cl–Zr–O": [179]}, "zero_point_energy_eV": 1.137, "harmonic_wavenumbers_cm⁻¹": "32 34 189 191 308 466 1188 1188 1234 1475 1499 1499 2978 3030 3030", "atoms_Å": "Zr 0.000 0.000 0.000; Cl 1.236 1.199 1.750; C -1.715 -1.609 -2.358; O -0.997 -0.946 -1.382; H -1.235 -2.564 -2.622; H -2.737 -1.829 -2.017; H -1.788 -1.005 -3.274"}}], "notes_on_the_results": {"doubts": ["The singlet of ZrCl(OMe) lies too close to its triplet to be sure of its spin.", "In the reference determinant of B2GP-PLYP-D3(BJ), Zr(OMe) is a mixture of spins (⟨S²⟩ is 0.95, against 0.75 for a pure doublet), which makes B2GP-PLYP-D3(BJ) less sure.", "In the reference determinant of B2GP-PLYP-D3(BJ), Zr(OMe)⁻ is a mixture of spins (⟨S²⟩ is 2.29, against 2.00 for a pure triplet), which makes B2GP-PLYP-D3(BJ) less sure.", "The doublet of ZrCl lies too close to its quartet to be sure of its spin.", "In the reference determinant of B2GP-PLYP-D3(BJ), ZrCl⁻ is a mixture of spins (⟨S²⟩ is 2.22, against 2.00 for a pure triplet), which makes B2GP-PLYP-D3(BJ) less sure.", "The lowest state of ZrCl(OMe)⁺ at the neutral's structure differs from the neutral's by more than one electron's orbital, so a spectrum's first strong band may be another's."]}, "run_times": ["search over shapes, conformers and spins, with the learned potential OrbMol-v2, 2 runs (6 to 7 atoms): 19 to 40 s each on 4 vCPUs (AMD EPYC).", "ωB97X-D3(BJ) relaxations of a neutral species, with its vibrations, and its single points in four functionals and with spin–orbit coupling, and its ions at that structure, its Hartree–Fock orbitals and its dipole in small fields, in PySCF, 5 runs (1 to 7 atoms): 20 to 1,558 s each on 4 vCPUs (AMD EPYC).", "CCSD(T) in a quadruple-zeta basis, in PySCF, 9 runs (6 to 7 atoms): 226 to 1,319 s each on 8 vCPUs (AMD EPYC, Intel Xeon).", "search over the ions' shapes, conformers and spins, with the learned potential OrbMol-v2, 3 runs (5 to 7 atoms): 34 to 43 s each on 4 vCPUs (AMD EPYC, Intel Xeon).", "ωB97X-D3(BJ) relaxations of a cation, with its vibrations, and its single points in four functionals and with spin–orbit coupling, in PySCF, 5 runs (1 to 7 atoms): 14 to 765 s each on 4 vCPUs (AMD EPYC).", "ωB97X-D3(BJ) relaxations of an anion, with its vibrations, and its single points in four functionals and with spin–orbit coupling, in PySCF, 5 runs (1 to 7 atoms): 13 to 973 s each on 4 vCPUs (AMD EPYC).", "CCSD(T) in a quadruple-zeta basis, in PySCF, 9 runs (1 to 5 atoms): 6 to 272 s each on 4 vCPUs (AMD EPYC, Intel Xeon)."]}